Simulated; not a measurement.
{"formula": "YAuAl4Ge2", "space_group": "R-3m", "property": "relaxed structure and formation energy", "method": {"name": "r²SCAN", "program": "our DFT code", "known_error": "On alloys and other crystals with few anions or none in our tests, it missed measured formation enthalpies by 0.05 eV per atom and volumes by 1.5% on average. Its competing phases and elements may have used one too. Put on one zero, their energies agreed within 0.13 meV per atom in nine of ten, but about one magnetic run in fifty ended in another state."}, "notes": ["A learned potential took the relaxation's first steps, and DFT finished it. No distortion of lower symmetry was looked for, except any that an order of spins or orbitals brings, so the crystal may be unstable against one.", "The values with spin–orbit coupling rest on a further run, with no atom moved. All the others leave it out. In our tests on six compounds, our DFT code and VASP differed by 0.01 eV per atom on average in the coupling's effect on the formation energy.", "The hull is built from a list of measured and predicted phases of these elements, in the same method. Most of those were relaxed by a learned potential and then loosely by DFT, which in a few left the potential's cell as it was.", "In our tests the cohesive energies of 22 transition metals missed by 0.4 eV per atom on average, and a compound carries its elements' errors in proportion.", "The states at the Fermi level are averaged over about 0.1 eV.", "A label such as Al1 counts that element's sites, in the structure's order.", "The formation energy is relative to hcp Y (ferromagnetic in r²SCAN, unlike the real metal; the moments lower that metal by about 40 meV per Y atom), fcc Au, fcc Al and diamond Ge.", "Our list of phases has no other structure of this formula, so none was compared."], "values": {"formation_energy_eV_per_atom": -0.511, "energy_above_hull_meV_per_atom": 0, "cohesive_energy_eV_per_atom": 4.22, "band_gap_eV": 0.0, "states_at_fermi_level_per_eV_per_atom": 0.18, "unenhanced_sommerfeld_coefficient_mJ_per_K2_per_mol_of_atoms": 0.43, "density_g_per_cm3": 5.66, "volume_Å3_per_atom": 19.77, "magnetic_order": "none", "formation_energy_with_spin_orbit_eV_per_atom": -0.53, "band_gap_with_spin_orbit_eV": 0.0, "states_at_fermi_level_with_spin_orbit_per_eV_per_atom": 0.19, "dimensions_of_bonding": 3, "is_polar": false, "nearest_neighbours_Å": {"Au–Al": 2.56, "Al–Ge": 2.58, "Y–Ge": 2.98}, "neighbours": {"Y": "6 Ge at 2.98 Å [octahedron]", "Au": "8 Al (6 at 2.56 and 2 at 2.57 Å) [cube]", "Al1": "3 Au at 2.56 Å, 1 Ge at 2.63 Å and 6 Al (3 at 2.91 and 3 at 3.01 Å)", "Al2": "1 Au at 2.57 Å, 3 Ge at 2.58 Å and 3 Al at 3.01 Å", "Ge": "4 Al (3 at 2.58 and 1 at 2.63 Å) and 3 Y at 2.98 Å"}, "shortest_distances_of_other_pairs_Å": {"Y–Al": 3.55}, "lowest_mixture_of_other_formulas": [{"formula": "Y2AuAl6Ge4", "space_group": "R-3m", "share_of_atoms": 0.812, "formation_energy_eV_per_atom": -0.501, "structure_is_by_analogy": true}, {"formula": "AuAl2", "space_group": "Fm-3m", "share_of_atoms": 0.188, "formation_energy_eV_per_atom": -0.483, "structure_is_from": "the Materials Project"}], "energy_above_that_mixture_meV_per_atom": -13}, "structure": {"cell": {"a": 4.206, "c": 30.967}, "sites": [["Y", "3a", 0, 0, 0], ["Au", "3b", 0, 0, 0.5], ["Al", "6c", 0, 0, 0.1925], ["Al", "6c", 0, 0, 0.4169], ["Ge", "6c", 0, 0, 0.2775]], "relaxed_in": "r²SCAN", "before_relaxation": {"source": "a guess, made by putting other elements into another crystal's structure, and relaxing or resizing it with learned potentials", "space_group": "R-3m", "cell": {"a": 4.205, "c": 31.066}, "sites": [["Y", "3a", 0, 0, 0], ["Au", "3b", 0, 0, 0.5], ["Al", "6c", 0, 0, 0.1924], ["Al", "6c", 0, 0, 0.4168], ["Ge", "6c", 0, 0, 0.2774]]}}, "notes_on_the_results": {"notes": ["The relaxed crystal is itself among the listed phases, one built by analogy with a form of ErAuAl₄Ge₂.", "No lower state came from starting with parallel or opposed spins.", "Its electrons could fill whole bands, but these overlap the next by at least 1.39 eV."]}, "run_times": {"relaxation_and_ground_state": ["The learned potential PET-MAD, first guess at the structure, which DFT may not use (8 atoms): 8 s on 4 vCPUs (Intel Xeon).", "Our DFT code, r²SCAN single point, 6 runs (8 atoms): from 8 s (338 k-points, light settings) to 17 s (338 k-points, spin-polarised, light settings) on 4 vCPUs (AMD EPYC), summing to 75 s.", "Our DFT code, r²SCAN single point, 3 runs (16 atoms, spin-polarised, light settings): from 10 s (169 k-points) to 18 s (196 k-points) on 16 vCPUs (AMD EPYC), summing to 42 s.", "Our DFT code, r²SCAN relaxation (8 atoms, 338 k-points, 4 steps): 9 s on 16 vCPUs (AMD EPYC).", "Our DFT code, r²SCAN single point with band energies (8 atoms, 392 k-points, bands at 180 k-points): 11 s on 16 vCPUs (AMD EPYC).", "Our DFT code, r²SCAN single point with density of states (8 atoms, 121 k-points, 968-point k-mesh for the density of states): 11 s on 4 vCPUs (AMD EPYC).", "Our DFT code, r²SCAN+SOC single point with density of states (8 atoms, 121 k-points, 968-point k-mesh for the density of states): 10 s on 16 vCPUs (AMD EPYC).", "Together these used 25 vCPU-minutes."]}}